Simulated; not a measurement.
{"material": "A free film of tetragonal (P4₂/nmc) Hf0.5Zr0.5O2 with (101) faces, 6 layers of cations thick, at its crystal's own lattice, bare, doped with 1 × (2 N for O and 1 O vacancy) in the cell", "series": ["A free film of a compound in the phase tetragonal (P4₂/nmc) with (101) faces, 6 layers of cations thick, at its crystal's own lattice, bare, doped with 1 × (2 N for O and 1 O vacancy) in the cell. What changes is the compound.", "A free film of Hf0.5Zr0.5O2, 6 layers of cations thick, with 4 in each, at its crystal's own lattice, doped with 1 × (2 N for O and 1 O vacancy) in the cell. What changes is the phase and its face.", "A free film of tetragonal (P4₂/nmc) Hf0.5Zr0.5O2 with (101) faces, 6 layers of cations thick, at its crystal's own lattice, bare, doped with 1 × (a dopant's neutral group) in the cell. What changes is the dopant.", "A free film of tetragonal (P4₂/nmc) Hf0.5Zr0.5O2 with (101) faces, 6 layers of cations thick, at its crystal's own lattice, with both faces ended alike, doped with 1 × (2 N for O and 1 O vacancy) in the cell. What changes is the ending."], "method": "Plane-wave PAW DFT in VASP 6.6.1, with static nuclei and a 600 eV cutoff, on a neutral periodic film of Hf12Zr12O45N2 with 14 Å of vacuum and a dipole correction. It was cut from the crystal's r²SCAN+rVV10 structure (indexed on a cell of 3.580, 3.580 and 5.181 Å at 90.0°, 90.0° and 90.0°), with a face of 7.159 × 7.243 Å at 60.4°. Hf and Zr fill alternate planes, which cross the film. Energies are on a 1×2 k-mesh that is shifted off Γ. Levels are on a 2×2 one with Γ, which can miss a band's edge, and so are HSE06's energies, as differences from r²SCAN+rVV10's. One-shot HSE06 is HSE06's energy and levels on r²SCAN+rVV10's orbitals, without self-consistency. There is no vibrational energy, substrate or electrode. The cell has 24 cation sites, 4 in each layer, so the dopants aren't dilute. At each depth the learned potential PET-MAD, with an electrostatic term of ours, searched their sites and surroundings, from the undoped film's r²SCAN+rVV10 structure. The dopants stay in the named layers of cations, or for an anion beside them, and anything that only balances their charge may lie about a layer further. The middle is only 2 layers under a face's, so it isn't the bulk. It is both central layers, which dopants may share, so the sign of the vacuum's step there can depend on which the search took. r²SCAN+rVV10 relaxed the lowest few, with every atom free and steps from PET-MAD, and the other functionals' values are single points on the lowest that keeps the phase, or failing that the lowest. For the solution energy the undoped film takes up 2 NH3 and gives off 3 H2O, with molecules as free ones at 0 K. By our own mark, a doped film keeps its phase if the bonds of the half of its cations that lie furthest from the dopants are, as vectors, within 0.16 Å of the undoped film's on average.", "known_errors": ["r²SCAN+rVV10's segregation energies, against 4 estimated from annealed surfaces (Y in ZrO2 and Al2O3, Ca in MgO and Mg in Al2O3): 143% off on average (our mark is 50%), and 3 are too large in size; 4 of 4 have the right sign. This missed our marks. Their trends across dopants, and the solution energies, are unchecked.", "The crystals' ionisation energies in HSE06, one-shot or self-consistent, against 9 from photoemission on oxides and GaN: 7% off on average (our mark is 10%), and 3 are too large in size; the changes between them are 71% off (mark 50%), and 24 of 27 go the right way. This missed our marks.", "A search with twice the effort, from another seed, found a lower form, by over 0.05 eV a cell, in 3 of 35 of the dopants' depths that keep their phase. The largest gain was 1.05 eV a cell, or 70% of their mean solution energy.", "In PBEsol, Quantum ESPRESSO's energies for each area differ from VASP's by 1.1% on average, in 82 of our bare films.", "On average over the 306 of our bare Hf0.5Zr0.5O2 films that had both, one-shot HSE06 differs from self-consistent HSE06 by 0.2% in the energy for each area, +0.05 eV (+0.6%) in the ionisation energy and +0.13 eV (+2.4%) in the gap.", "A dopant's own empty level may be further off. One-shot gaps are wider than self-consistent ones by 10% in TiO2, 32% in CeO2, and within 5% of them in our other compounds that had both.", "A doped film often has several nearly tied forms, and which is lowest can change the vacuum's step by 1 eV, or as much as its whole size."], "doubts": ["Some of these results are doubtful; see the notes after them."], "thickness_at_the_crystal's_density_nm": 1.77, "segregation_energy_eV_per_N": {"about": "The film's energy with the dopants there, over that with them in its middle.", "in the top layer": {"r²SCAN+rVV10": -0.307, "r²SCAN": -0.319, "PBEsol": -0.27, "LDA": -0.257, "one-shot HSE06": -0.295, "methods_agree_on_the_sign": "yes"}, "in the second layer": {"r²SCAN+rVV10": -0.557, "r²SCAN": -0.557, "PBEsol": -0.543, "LDA": -0.562, "one-shot HSE06": -0.555, "methods_agree_on_the_sign": "yes"}}, "about_the_edges": "Against the vacuum beside each face. The film's own edges are its last filled and first empty levels, wherever in the film they lie.", "the_undoped_film's_own_edges_eV": {"r²SCAN+rVV10": {"top": {"ionisation_energy": 7.13, "electron_affinity": 2.75}, "bottom": {"ionisation_energy": 7.14, "electron_affinity": 2.77}, "gap": 4.37}, "one-shot HSE06": {"top": {"ionisation_energy": 7.87, "electron_affinity": 2.24}, "bottom": {"ionisation_energy": 7.89, "electron_affinity": 2.26}, "gap": 5.63}}, "about_the_sites": "Coordinations are Hoppe's effective ones, with their weighted bond lengths, and charges are Bader's. A vacancy's place is the undoped film's O site that is left over when the others are paired with the doped film's anions. Those often move so that two or more sites share the vacancy, and another of them, a few Å away, could then as well have been given.", "with_the_dopants": {"in the top layer": {"search": "PET-MAD relaxed 798 starts, of which 248 left the phase, and r²SCAN+rVV10 relaxed 4. Of PET-MAD's starts, 2 came from the forms that like dopants or hosts take. The others ended -0.42 (out of the phase), +0.00 and +0.00 eV from this one.", "r²SCAN+rVV10_change_in_the_bonds_far_from_them_A": 0.01, "that_change_in_each_layer_from_the_top_A": [0.51, 0.23, 0.06, 0.02, 0.01, 0.02], "solution_energy_eV_per_N": {"r²SCAN+rVV10": 2.663, "r²SCAN": 2.572, "PBEsol": 2.366, "LDA": 2.651, "one-shot HSE06": 2.35, "methods_agree_on_the_sign": "yes"}, "change_from_the_undoped_film_in_the_top's_vacuum_over_the_bottom's_eV": {"r²SCAN+rVV10": 0.22, "r²SCAN": 0.22, "PBEsol": 0.18, "LDA": 0.16}, "the_film's_own_edges_eV": {"r²SCAN+rVV10": {"top": {"ionisation_energy": 6.32, "electron_affinity": 2.97}, "bottom": {"ionisation_energy": 6.12, "electron_affinity": 2.77}, "gap": 3.36}, "one-shot HSE06": {"top": {"ionisation_energy": 6.84, "electron_affinity": 2.46}, "bottom": {"ionisation_energy": 6.64, "electron_affinity": 2.26}, "gap": 4.39}}, "r²SCAN+rVV10_sites": [{"what": "O vacancy", "depth_under_the_top_layer_A": 0.7}, {"what": "N", "depth_under_the_top_layer_A": 0.78, "distances_to_those_before_A": [3.31], "as": "1 N on 4 cations at 2.15 Å, -1.69 e"}, {"what": "N", "depth_under_the_top_layer_A": -0.9, "distances_to_those_before_A": [4.31, 2.75], "as": "1 N on 3 cations at 2.11 Å, -1.64 e"}]}, "in the second layer": {"search": "PET-MAD relaxed 999 starts, of which 336 left the phase, and r²SCAN+rVV10 relaxed 4. Of PET-MAD's starts, 1 came from the forms that like dopants or hosts take. The others ended -0.60 (out of the phase), -0.59 (out of the phase) and -0.52 (out of the phase) eV from this one.", "r²SCAN+rVV10_change_in_the_bonds_far_from_them_A": 0.01, "that_change_in_each_layer_from_the_top_A": [0.49, 0.24, 0.06, 0.02, 0.01, 0.02], "solution_energy_eV_per_N": {"r²SCAN+rVV10": 2.413, "r²SCAN": 2.334, "PBEsol": 2.094, "LDA": 2.347, "one-shot HSE06": 2.091, "methods_agree_on_the_sign": "yes"}, "change_from_the_undoped_film_in_the_top's_vacuum_over_the_bottom's_eV": {"r²SCAN+rVV10": -1.02, "r²SCAN": -1.02, "PBEsol": -0.95, "LDA": -0.95}, "the_film's_own_edges_eV": {"r²SCAN+rVV10": {"top": {"ionisation_energy": 5.98, "electron_affinity": 2.02}, "bottom": {"ionisation_energy": 7.02, "electron_affinity": 3.07}, "gap": 3.96}, "one-shot HSE06": {"top": {"ionisation_energy": 6.57, "electron_affinity": 1.63}, "bottom": {"ionisation_energy": 7.61, "electron_affinity": 2.67}, "gap": 4.94}}, "r²SCAN+rVV10_sites": [{"what": "N", "depth_under_the_top_layer_A": 2.07, "as": "1 N on 4 cations at 2.18 Å, -1.71 e"}, {"what": "N", "depth_under_the_top_layer_A": 2.07, "distances_to_those_before_A": [3.41], "as": "1 N on 4 cations at 2.18 Å, -1.71 e"}, {"what": "O vacancy", "depth_under_the_top_layer_A": 0.64, "distances_to_those_before_A": [2.33, 2.33]}]}, "in the middle": {"search": "PET-MAD relaxed 846 starts, of which 717 left the phase, and r²SCAN+rVV10 relaxed 7. Of PET-MAD's starts, 3 came from the forms that like dopants or hosts take. The others ended -0.72 (out of the phase), -0.15 (out of the phase), +0.07, +0.10, +0.25 and +0.25 eV from this one.", "r²SCAN+rVV10_change_in_the_bonds_far_from_them_A": 0.09, "that_change_in_each_layer_from_the_top_A": [0.01, 0.02, 0.08, 0.26, 0.52, 0.37], "solution_energy_eV_per_N": {"r²SCAN+rVV10": 2.971, "r²SCAN": 2.891, "PBEsol": 2.637, "LDA": 2.909, "one-shot HSE06": 2.645, "methods_agree_on_the_sign": "yes"}, "change_from_the_undoped_film_in_the_top's_vacuum_over_the_bottom's_eV": {"r²SCAN+rVV10": 0.3, "r²SCAN": 0.3, "PBEsol": 0.27, "LDA": 0.26}, "the_film's_own_edges_eV": {"r²SCAN+rVV10": {"top": {"ionisation_energy": 6.84, "electron_affinity": 3.0}, "bottom": {"ionisation_energy": 6.56, "electron_affinity": 2.72}, "gap": 3.84}, "one-shot HSE06": {"top": {"ionisation_energy": 7.42, "electron_affinity": 2.55}, "bottom": {"ionisation_energy": 7.14, "electron_affinity": 2.27}, "gap": 4.87}}, "r²SCAN+rVV10_sites": [{"what": "N", "depth_under_the_top_layer_A": 9.62, "as": "1 N on 4 cations at 2.20 Å, -1.73 e"}, {"what": "N", "depth_under_the_top_layer_A": 9.62, "distances_to_those_before_A": [3.41], "as": "1 N on 4 cations at 2.20 Å, -1.73 e"}, {"what": "O vacancy", "depth_under_the_top_layer_A": 11.09, "distances_to_those_before_A": [2.35, 2.35]}]}}, "r²SCAN+rVV10_structure_with_the_dopants_in_the_second_layer": {"cell_A": [[7.159, 0.0, 0.0], [3.58, 6.297, 0.0], [0.0, 0.0, 30.3]], "fractional_positions": {"O": "0.6213 0.2708 0.7686; 0.1771 0.1593 0.7656; 0.5954 0.7735 0.7651; 0.1447 0.7736 0.7651; 0.7915 0.9305 0.7259; 0.2745 0.4255 0.7205; 0.8135 0.4254 0.7205; 0.4337 0.6458 0.6825; 0.9437 0.6260 0.6733; 0.6061 0.3011 0.6316; 0.1088 0.2958 0.6255; 0.1578 0.7200 0.6182; 0.6356 0.7201 0.6182; 0.7787 0.9562 0.5811; 0.2798 0.9537 0.5766; 0.8119 0.3852 0.5699; 0.3163 0.3852 0.5699; 0.9485 0.6163 0.5316; 0.4498 0.6138 0.5303; 0.4888 0.0451 0.5205; 0.9794 0.0451 0.5205; 0.1190 0.2750 0.4816; 0.6192 0.2745 0.4812; 0.1517 0.7089 0.4724; 0.6527 0.7089 0.4724; 0.2882 0.9375 0.4336; 0.7885 0.9369 0.4333; 0.8214 0.3707 0.4233; 0.3209 0.3707 0.4233; 0.4580 0.5959 0.3840; 0.9582 0.5956 0.3840; 0.4884 0.0372 0.3758; 0.9886 0.0372 0.3758; 0.6270 0.2614 0.3352; 0.1269 0.2615 0.3351; 0.6556 0.7008 0.3269; 0.1548 0.7008 0.3269; 0.2940 0.9216 0.2888; 0.7937 0.9222 0.2886; 0.8258 0.3640 0.2807; 0.3260 0.3639 0.2807; 0.9628 0.5880 0.2378; 0.4628 0.5878 0.2378; 0.9871 0.0331 0.2314; 0.4861 0.0330 0.2314", "Zr": "0.4624 0.5886 0.7470; 0.9455 0.6222 0.7393; 0.7829 0.9477 0.6494; 0.2908 0.9317 0.6438; 0.1285 0.2565 0.5495; 0.6321 0.2493 0.5492; 0.4697 0.5738 0.4528; 0.9698 0.5736 0.4525; 0.3086 0.8973 0.3565; 0.8085 0.8974 0.3564; 0.6496 0.2206 0.2614; 0.1500 0.2197 0.2614", "Hf": "0.9466 0.1037 0.7420; 0.4631 0.1038 0.7420; 0.2886 0.4241 0.6496; 0.8006 0.4241 0.6496; 0.1335 0.7494 0.5506; 0.6305 0.7493 0.5506; 0.9691 0.0747 0.4526; 0.4701 0.0747 0.4526; 0.8070 0.4017 0.3547; 0.3069 0.4017 0.3547; 0.6394 0.7341 0.2588; 0.1393 0.7341 0.2588", "N": "0.4599 0.0703 0.6742; 0.9831 0.0703 0.6742"}}, "notes_on_the_results": {"doubts": ["The film with the dopants in the top layer is only metastable. Another, in which the bonds far from them change by 0.48 Å, lies 0.42 eV a cell lower in r²SCAN+rVV10. No barrier towards the lower film was calculated, so this one may only rest on a shoulder on the way there.", "The film with the dopants in the second layer is only metastable. Another, in which the bonds far from them change by 0.48 Å, lies 0.60 eV a cell lower in r²SCAN+rVV10. No barrier towards the lower film was calculated, so this one may only rest on a shoulder on the way there.", "The film with the dopants in the middle is only metastable. Another, in which the bonds far from them change by 0.47 Å, lies 0.72 eV a cell lower in r²SCAN+rVV10. No barrier towards the lower film was calculated, so this one may only rest on a shoulder on the way there.", "With the dopants in the middle, the bonds of a face's layer change by 0.37 Å, though the film passes our mark, so the values that count from it include that rearrangement.", "The undoped film may have such a lower form too, whether or not its own record has found one, so this doesn't show that the dopants cause it."]}, "run_times": ["a crystal's r²SCAN+rVV10 relaxation in VASP, with steps from PET-MAD (12 atoms): 246 s on 16 vCPUs (AMD EPYC).", "a search of the faces with the learned potential PET-MAD, 2 runs (72 atoms): 333 to 535 s each on 16 vCPUs (AMD EPYC).", "a film's r²SCAN+rVV10 relaxation in VASP, with steps from PET-MAD, 22 runs (71 to 72 atoms): 827 to 2,330 s each on 16 vCPUs (AMD EPYC, Intel Xeon).", "a search of the dopants' sites with the learned potential PET-MAD, 12 runs (71 atoms): 299 to 1,957 s each on 32 vCPUs (AMD EPYC, Intel Xeon).", "a search of the dopants' sites with the learned potential PET-MAD, 5 runs (71 atoms): 43 to 115 s each on 8 vCPUs (AMD EPYC, Intel Xeon).", "a film's single points in VASP, in r²SCAN+rVV10, r²SCAN, PBEsol and the LDA, with Bader's charges by critic2, 4 runs (71 to 72 atoms): 1,396 to 1,944 s each on 16 vCPUs (AMD EPYC).", "a film's one-shot HSE06 single point in VASP, after one in r²SCAN+rVV10, 4 runs (71 to 72 atoms): 1,190 to 2,979 s each on 32 vCPUs (AMD EPYC, Intel Xeon).", "a crystal's single points in VASP, in r²SCAN+rVV10, r²SCAN, PBEsol and the LDA, with Bader's charges by critic2 (12 atoms): 261 s on 8 vCPUs (AMD EPYC).", "a crystal's one-shot HSE06 single point in VASP, after one in r²SCAN+rVV10 (12 atoms): 313 s on 8 vCPUs (AMD EPYC).", "a molecule's r²SCAN+rVV10 relaxation in VASP, and its single points in the other functionals, 2 runs (3 to 4 atoms): 344 to 457 s each on 16 vCPUs (AMD EPYC, Intel Xeon)."]}